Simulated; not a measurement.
{"formula": "KAsF6", "space_group": "R-3m", "property": "point defect", "of": {"defect": "interstitial H"}, "method": {"name": "r²SCAN supercell at one k-point, searched from several starting structures in PBEsol, corrected for its size, and set against HSE06's band edges", "program": "VASP 6.6.1, with our DFT code for the band edges and the permittivity, and pydefect 0.10.1 for the correction"}, "notes": ["Charges from +1 to −1 were calculated, in a supercell of 64 atoms whose images lie 9.8 Å apart. There, at one mean-value k-point, away from Γ, VASP relaxed ten defect structures with PBEsol, and then, with r²SCAN, the best at each charge that the defect held. A relaxation stops, often at its first step in the second functional, once it is predicted to gain under 4 meV more in the first or 8 meV in the second, and that gain is counted. One that runs out of steps may have up to 50 meV left. The size correction (after Kumagai and Oba) uses a static permittivity of 4.6 to 5.3 by axis.", "Only its likeliest places were calculated, so a lower one may have been missed. Only the nearest neighbours are listed, so longer bonds may be left out.", "The remaining notes are on the crystal's structure and ground state.", "A measured crystal that otherwise matches it is reported with a distortion to a lower symmetry, which the calculated one lacks.", "The gap of a halide in r²SCAN is typically 25 to 35% too narrow, by our tests."], "caution": "Some of these results are doubtful; see the notes after them.", "structure": {"cell": {"a": 7.376, "c": 7.153}, "sites": [["K", "3a", 0, 0, 0], ["As", "3b", 0, 0, 0.5], ["F", "18h", 0.1104, 0.8896, 0.6424]], "relaxed_in": "r²SCAN", "starting_structure": "a calculated one from the Materials Project"}, "values": {"stable_charges": null, "transition_levels": null, "formation_energy_with_fermi_level_at_valence_band_top_eV": null, "formation_energy_with_fermi_level_in_mid_gap_eV": null}, "ground_state": {"method": "r²SCAN", "program": "our DFT code", "energy_above_hull_meV_per_atom": 0, "magnetic_order": "none"}, "notes_on_the_results": {"notes": ["The band edges are HSE06's, by our DFT code, 8.0 eV apart. Aligned by the mean electrostatic potential, HSE06's valence-band top lies 1.17 eV below r²SCAN's, and its conduction-band bottom 0.51 eV above r²SCAN's, whose gap is 6.28 eV with the supercell's settings. Unless it is said below, a deep level stays put while those edges move, so its depth changes by that edge's shift.", "The defect's levels aren't settled, since at a charge of 0 the whole cell rearranged. Started from the same rearrangement, the perfect supercell gains nothing that matters in PBEsol, so the rearrangement is the defect's own, and reaches too far for this cell.", "The study goes on without counting those runs of the defect, so none of the numbers below is settled. As the Fermi level rises through the gap, the defect's charge goes from +1 to 0, then −1. (+1/0) lies 3.78 eV above the valence-band top and 4.18 eV below the conduction-band bottom: its electron traps itself on and around one As (one with 6 F neighbours). That comes from the closed shell's own orbital, counted from the band edge, which avoids the self-interaction that spreads such a carrier. This level moves with that edge, so HSE06's shift is no part of its depth. In our tests an electron that spreads this far over its neighbours came out up to 1 eV deeper than in HSE06, where that charge often wasn't stable. (0/−1) isn't settled: it comes out 7.08 eV above the valence-band top and 0.88 eV below the conduction-band bottom, but would move towards the trapped electron's level by as much as that one is too deep. The crossing (+1/−1) doesn't depend on that, and lies 5.43 eV above the valence-band top. A missing state could only deepen the donor level.", "At a charge of +1, it has 2 F at 1.16 Å. At a charge of −1, it has 1 F at 0.99 Å, and one F atom has moved 1.1 Å away from it. At a charge of 0 the defect has the trapped electron. 35% of its orbital is on one As, with 55% in all on four F nearby. The As's 6 bonds to F, of 1.71 to 1.91 Å, lengthen by between 0.02 and 0.67 Å. A bond breaks between one As and one F, which part from 1.91 to 2.57 Å.", "Formation energy, not settled: 0.60 eV with the Fermi level in mid-gap (−3.18 eV at the valence-band top and −0.28 eV at the conduction-band bottom), under the conditions of growth that favour the defect most, with a chemical potential, counted from the element at 0 K, of −0.71 eV for H, in equilibrium with H₂ gas at 1000 K and 1 bar. Steam and other gaseous compounds are counted only as solids at 0 K, so in a crystal that hydrogen reduces easily the true energy is higher. Where the energy is below zero, the defect would form until it had moved the Fermi level. From H₂ gas at 1000 K and 1 bar, whatever else that would form, H⁺ costs −3.18 eV with the Fermi level at the valence-band top.", "At a charge of 0 the defect can capture a hole from the valence-band top, which frees 3.78 eV. Its luminescence isn't settled, since its levels aren't, so these numbers are only for information. The atoms then move, by 5.7 amu^½ Å in mass-weighted distance, and give 2.35 eV to phonons, so the emission peaks at 1.43 eV. Of that relaxation, 0.55 eV is the correction for the cell's size, mostly for the ions' polarisation beyond it. The motion and its forces are only those within the cell. By the forces that set off that motion, the phonons' mean energy is 60 meV, and so the Huang–Rhys factor is 39. That makes the band 0.89 eV wide at half its height in the cold, and 0.98 eV at 300 K. The two states' parabolas cross 0.22 eV up, which is the classical barrier to capture without light. Any error in HSE06's gap passes into these energies.", "At a charge of +1, 0 and −1 at least one starting structure didn't settle, or rearranged the whole cell, and is left out.", "These further numbers aren't settled. A state at a charge of 0 isn't counted, since the whole cell rearranged. If it is counted, then by r²SCAN's own states, at +1, 0 and −1, without the trapped one, (+1/0) lies 2.98 eV below the conduction-band bottom, and (0/−1) lies 2.08 eV below the conduction-band bottom.", "Another form of this crystal is 2 meV per atom lower, so this one may be unstable to a distortion that this supercell can't hold."], "on_the_method": {"known_error": "This sort of defect wasn't checked systematically, but donors' levels deeper than 0.1 eV were 0.4 eV from measured ones on average, and anion vacancies' 0.6 eV; formation energies were 0.5 eV off for Schottky and Frenkel pairs, nearly all in halides, and a like calculation of neutral oxygen vacancies was 0.8 eV off."}}, "run_times": {"this_property": ["Our DFT code, r²SCAN single point (8 atoms, 100 k-points): 7 s on 4 vCPUs (AMD EPYC).", "Our DFT code, HSE06 single point (8 atoms, 54 k-points): 8 s on 16 vCPUs (AMD EPYC).", "Our DFT code, r²SCAN single point with band energies (8 atoms, 160 k-points, bands at 4 k-points): 10 s on 4 vCPUs (AMD EPYC).", "Our DFT code, r²SCAN DFPT Γ-point phonons, permittivity and Born charges with their ground state (8 atoms, 100 k-points, further k-points of its own for the field's response): 16 s on 16 vCPUs (AMD EPYC).", "pydefect, finite-size charge corrections, 16 runs: 2 to 3 s each on 4 vCPUs (AMD EPYC), summing to 39 s.", "Its runs, timed or not, include those on the perfect crystal, and any on an element, but not those behind its hull of competing phases."]}}